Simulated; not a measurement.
{"formula": "SrHgGeSe4", "space_group": "Ama2", "property": "surface energy and band edges", "of": {"face": "(1 1 0)", "termination": "2 Se, with 2 Se at 0.26 Å and Hg at 0.82 Å beneath it as cut"}, "method": {"name": "r²SCAN+rVV10 on a slab, with HSE06 for the band edges that are marked so", "program": "dft", "known_error": "In our tests on ten faces, ionisation energies were on average 0.4 eV off in HSE06 and 0.8 in r²SCAN, and up to 1.1 and 1.7 too low (MgO), and seven faces' affinities 0.3 and 0.4 eV off on average, and up to 0.9 and 1.2; the surface energy is untested."}, "notes": ["The cut breaks 7.8 Sr–Se (3.16 to 3.30 Å) and 2.0 Hg–Se (2.83 Å) bonds per nm², for the two new faces together.", "The slab is bare and stoichiometric. A learned potential (PET-OMat) chose its cut and starting positions, from which r²SCAN+rVV10 relaxed it, with its middle held. A reconstruction may have been missed.", "The values leave out spin–orbit coupling.", "The remaining notes are on the crystal's structure and ground state.", "The gap in r²SCAN+rVV10 is typically 20 to 30% too narrow, by our tests."], "structure": {"cell": {"a": 10.827, "b": 10.739, "c": 6.687}, "sites": [["Sr", "4a", 0, 0, 0], ["Hg", "4b", 0.25, 0.1675, 0.4406], ["Ge", "4b", 0.25, 0.2821, 0.9834], ["Se", "4b", 0.25, 0.0896, 0.8022], ["Se", "4b", 0.25, 0.4357, 0.7379], ["Se", "8c", 0.0755, 0.2709, 0.1973]], "relaxed_in": "r²SCAN+rVV10", "starting_structure": "a measured one from the Crystallography Open Database", "slab": {"atoms": 70, "thickness_A": 19.1, "surface_cell": {"a": 6.69, "b": 15.25, "gamma": 90.0}}}, "values": {"surface_energy_J_per_m2": 0.4, "ionisation_energy_eV": 5.61, "electron_affinity_eV": 4.17, "ionisation_energy_hse06_eV": 5.88, "electron_affinity_hse06_eV": 3.9, "gap_at_face_eV": 1.44, "tensile_surface_stress_averaged_over_directions_N_per_m": 0.7, "outer_atoms_move_out_from_slab_middle_A": {"Se": 0.1}}, "ground_state": {"method": "r²SCAN+rVV10", "program": "dft", "energy_above_hull_meV_per_atom": 0, "magnetic_order": "none"}, "run_times": {"this_property": ["The learned potential PET-OMat, first guess at the structure, which DFT may not use (14 atoms): 10 s on 4 vCPUs (AMD EPYC).", "The learned potential PET-OMat, screening and relaxations of candidate slabs, 3 runs (at most 128 atoms): from 61 s (1 face) to 6.6 min (13 faces) on 16 vCPUs (AMD EPYC), summing to 8.8 min.", "r²SCAN+rVV10 relaxation in a fixed cell, 5 runs (6 k-points, cell with vacuum): from 51 s (28 atoms, 7 steps) to 2.9 min (70 atoms, 7 steps) on 16 vCPUs (Intel Xeon), summing to 10 min.", "r²SCAN+rVV10 single point, 5 runs (6 k-points, cell with vacuum): from 18 s (28 atoms) to 79 s (70 atoms) on 16 vCPUs (Intel Xeon), summing to 3.3 min.", "r²SCAN+rVV10 single point, 5 runs: from 28 s (14 atoms, 30 k-points) to 56 s (28 atoms, 18 k-points) on 4 vCPUs (Intel Xeon), summing to 3.7 min.", "r²SCAN+rVV10 single point with band energies, 2 runs (6 k-points, bands at 14 k-points, cell with vacuum): 2.6 min (56 atoms) and 5.4 min (70 atoms) on 16 vCPUs (Intel Xeon).", "r²SCAN+rVV10 single point with band energies, 2 runs (14 atoms, bands at 1 k-point): 18 s (18 k-points) and 32 s (63 k-points) on 4 vCPUs (Intel Xeon).", "HSE06 single point with band energies (14 atoms, 63 k-points, bands at 2 k-points): 74 s on 16 vCPUs (Intel Xeon).", "HSE06 single point, 2 runs (cell with vacuum): 88 s (28 atoms, 4 k-points) and 2.1 min (42 atoms, 2 k-points) on 16 vCPUs (Intel Xeon).", "Together these used 9.7 vCPU-hours.", "These runs were for 3 cuts of its faces together."]}}